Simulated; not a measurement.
{"formula": "SrAu2ZnSi", "space_group": "I-4m2", "property": "plasma frequency and Fermi velocity", "method": {"name": "r²SCAN", "program": "The DFT code and BoltzTraP2 26.3.1", "known_error": "In our tests on 28 metals, its plasma frequencies missed the measured ones by 13% in the median and were mostly too high, most of all in the magnets Fe and FeSn, at 1.7 and 2.6 times the measured."}, "notes": ["BoltzTraP2 interpolated the bands from 180 irreducible k-points. The sums over the Fermi surface are at 300 K, without spin–orbit coupling. The plasma frequency is Drude's, unscreened. All electrons are taken to have one mean free path λ, which isn't calculated. Correlations that make electrons heavier are left out."], "values": {"plasma_frequency_eV": 4.89, "rms_fermi_velocity_1e5_m_per_s": 7.67, "resistivity_times_mean_free_path_1e-16_ohm_m2": 17.1, "lowest_plasma_frequency_eV": 3.89, "highest_plasma_frequency_eV": 5.32, "resistivity_times_mean_free_path_along_best_axis_1e-16_ohm_m2": 13.9, "resistivity_times_mean_free_path_along_worst_axis_1e-16_ohm_m2": 31.3}, "structure": {"cell": {"a": 4.459, "c": 10.491}, "sites": [["Sr", "2a", 0, 0, 0], ["Au", "4e", 0, 0, 0.3651], ["Zn", "2c", 0, 0.5, 0.25], ["Si", "2d", 0, 0.5, 0.75]], "relaxed_in": "r²SCAN", "starting_structure": "a calculated one from the Open Quantum Materials Database"}, "ground_state": {"method": "r²SCAN", "program": "dft", "energy_above_hull_meV_per_atom": 41, "magnetic_order": "none"}, "notes_on_the_results": {"notes": ["The plasma frequency is 5.32 eV in the ab plane and 3.89 along c, with a root mean square of 4.89. On their own k-mesh, these sums have 0.32 states per eV and atom at the Fermi level.", "The resistivity times λ is 13.9 × 10⁻¹⁶ Ω m² in the ab plane and 31.3 along c, with a harmonic mean of 17.1."]}, "run_times": {"this_property": ["r²SCAN single point with band energies, 3 runs (5 atoms, 512 k-points): from 17 s (bands at 89 k-points) to 37 s (bands at 320 k-points) on 4 vCPUs (AMD EPYC), summing to 78 s.", "BoltzTraP2, band interpolation and Boltzmann transport, 2 runs (5 atoms, 4 bands): 10 s (89 irreducible k-points) and 11 s (180 irreducible k-points) on 4 vCPUs (AMD EPYC).", "Together these used 6.6 vCPU-minutes."]}}